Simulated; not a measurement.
{"formula": "Cu5Cr2O10", "space_group": "P-1", "property": "surface energy and work function", "of": {"face": "(0 0 1)", "termination": "O, with O at 0.26 Å and Cu at 0.55 Å beneath it as cut"}, "method": {"name": "r²SCAN on a slab", "program": "dft", "known_error": "In our r²SCAN tests on four faces of Fe and Ni, work functions were 0.25 to 1.0 eV too low, and Fe's mean surface energy matched measurement; other magnets' are untested."}, "notes": ["The slab was started in the crystal's magnetic order, and no other was tried at the face.", "The surface stress is rough: in our test on one face of a metal, it went from 0.8 to 1.9 N/m with the mesh and the thickness.", "The moments are sizes, for each element's outermost atoms, however deep those lie. Each is within a sphere whose radius is about 0.4 of its atom's shortest bond, so a change in that bond at the face changes the value by that alone.", "The cut breaks 7.6 Cu–O (2.01 Å) bonds per nm², for the two new faces together.", "The slab's atoms weren't shaken in DFT, so any distortion that orders the orbitals at the face may have been missed. In our tests with a U on six faces whose ions have a choice of orbitals, shaking lowered two surface energies, by 12 and 23%.", "The slab is bare and stoichiometric. A learned potential (PET-OMat) chose its cut and starting positions, from which r²SCAN relaxed it. A reconstruction may have been missed, and no other thickness was tried.", "The remaining notes are on the crystal's structure and ground state.", "r²SCAN binds monovalent Cu in oxides too weakly against divalent Cu and the metal, by about 0.1 eV for each Cu atom in our test against measurement. So it makes Cu₂O unstable against CuO and Cu, though the real one is stable.", "Without a U, r²SCAN can turn an insulating oxide or halide with moments into a metal.", "r²SCAN can give a metal moments that are too large, or that the real one lacks, and can choose the wrong order."], "caution": "Some of these results are doubtful; see the notes after them.", "structure": {"cell": {"a": 5.302, "b": 5.317, "c": 7.865, "alpha": 90.94, "beta": 98.05, "gamma": 111.22}, "sites": [["Cu", "1a", 0, 0, 0], ["Cu", "2i", 0.232, 0.1307, 0.6541], ["Cu", "2i", 0.4214, 0.7228, 0.9304], ["Cr", "2i", 0.1463, 0.4661, 0.2905], ["O", "2i", 0.0969, 0.2096, 0.4173], ["O", "2i", 0.1425, 0.4687, 0.7595], ["O", "2i", 0.2449, 0.3802, 0.1071], ["O", "2i", 0.3035, 0.0297, 0.8906], ["O", "2i", 0.3925, 0.7357, 0.3838]], "relaxed_in": "r²SCAN", "starting_structure": "a calculated one from the Open Quantum Materials Database", "slab": {"atoms": 34, "thickness_A": 15.5, "surface_cell": {"a": 5.3, "b": 5.32, "gamma": 111.2}}}, "values": {"surface_energy_J_per_m2": 0.25, "work_function_eV": 5.9, "tensile_surface_stress_averaged_over_directions_N_per_m": 0.8, "outer_atoms_move_out_from_slab_middle_A": {"O": -0.01}, "moment_within_spheres_of_topmost_atoms_μB": {"Cu": 0.23}, "their_moment_within_spheres_in_the_crystal_μB": {"Cu": 0.39}}, "ground_state": {"method": "r²SCAN", "program": "dft", "energy_above_hull_meV_per_atom": 49, "magnetic_order": "ferromagnetic", "kind_of_order_is_decided_in_this_method": false}, "notes_on_the_results": {"notes": ["The slab has a gap of 0.12 eV, at whose middle the Fermi level is taken.", "The atoms of so soft a crystal can stay where the learned potential left them, with forces under the limit, so the outer atoms' moves are unsure.", "In r²SCAN+U (U = 1 eV on Cr) the crystal is a metal. Here it's relaxed and cut without the U, which our slabs keep only for closed shells, or for magnets with a clear gap. The slab's d or f electrons may still have settled in other orbitals than the crystal's, which isn't checked directly.", "The remaining notes are on the crystal's structure and ground state.", "The magnetic order is undecided, since the lowest states are too close to rank with confidence."]}, "run_times": {"this_property": ["The learned potential PET-OMat, first guess at the structure, which DFT may not use (17 atoms): 13 s on 4 vCPUs (AMD EPYC).", "The learned potential PET-OMat, screening and relaxations of candidate slabs, 4 runs: from 76 s (at most 96 atoms, 1 face) to 5.8 min (at most 96 atoms, 15 faces) on 16 vCPUs (Intel Xeon), summing to 12 min.", "r²SCAN relaxation in a fixed cell, 3 runs (spin-polarised, cell with vacuum): from 93 s (51 atoms, 35 k-points, 6 steps) to 5.2 min (34 atoms, 49 k-points, 8 steps) on 16 vCPUs, summing to 9.5 min.", "r²SCAN single point, 6 runs (spin-polarised): from 79 s (17 atoms, 1,078 k-points) to 6.0 min (51 atoms, 77 k-points, cell with vacuum) on 16 vCPUs, summing to 20 min.", "r²SCAN single point with band energies (34 atoms, 121 k-points, bands at 38 k-points, spin-polarised, cell with vacuum): 7.1 min on 16 vCPUs (Intel Xeon).", "Together these used 13 vCPU-hours.", "These runs were for 3 cuts of its faces together."]}}